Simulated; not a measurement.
{"formula": "Co5Ni3Al18", "space_group": "Cm", "property": "plasma frequency and Fermi velocity", "method": {"name": "r²SCAN", "program": "The DFT code and BoltzTraP2 26.3.1", "known_error": "In our tests on 28 metals, its plasma frequencies missed the measured ones by 13% in the median and were mostly too high, most of all in the magnets Fe and FeSn, at 1.7 and 2.6 times the measured."}, "notes": ["BoltzTraP2 interpolated the bands from 1202 irreducible k-points. The sums over the Fermi surface are at 300 K, without spin–orbit coupling. The plasma frequency is Drude's, unscreened. All electrons are taken to have one mean free path λ, which isn't calculated. Correlations that make electrons heavier are left out.", "The remaining notes are on the crystal's structure and ground state.", "r²SCAN puts the magnetic metals Cr, Fe and Co too low in energy beside many of their compounds, so one that has been made can seem unstable, most of all where that element is among its competing phases."], "structure": {"cell": {"a": 12.028, "b": 4.031, "c": 15.148, "beta": 105.83}, "sites": [["Co", "2a", 0, 0, 0], ["Co", "2a", 0.0005, 0, 0.5003], ["Co", "2a", 0.1815, 0, 0.4191], ["Co", "2a", 0.7744, 0, 0.2105], ["Co", "2a", 0.7744, 0, 0.7111], ["Ni", "2a", 0.1803, 0, 0.9185], ["Ni", "2a", 0.5932, 0, 0.2919], ["Ni", "2a", 0.5947, 0, 0.793], ["Al", "2a", 0.1893, 0, 0.7609], ["Al", "2a", 0.1912, 0, 0.2644], ["Al", "2a", 0.2048, 0, 0.5826], ["Al", "2a", 0.2056, 0, 0.0844], ["Al", "2a", 0.3833, 0, 0.4846], ["Al", "2a", 0.3826, 0, 0.9888], ["Al", "2a", 0.3921, 0, 0.2227], ["Al", "2a", 0.3924, 0, 0.7211], ["Al", "2a", 0.5669, 0, 0.6276], ["Al", "2a", 0.5692, 0, 0.1277], ["Al", "2a", 0.5857, 0, 0.9499], ["Al", "2a", 0.5925, 0, 0.4522], ["Al", "2a", 0.789, 0, 0.3847], ["Al", "2a", 0.7918, 0, 0.8833], ["Al", "2a", 0.88, 0, 0.6003], ["Al", "2a", 0.8881, 0, 0.1061], ["Al", "2a", 0.9827, 0, 0.8273], ["Al", "2a", 0.9838, 0, 0.3302]], "relaxed_in": "r²SCAN", "starting_structure": "a calculated one from the Materials Project"}, "values": {"plasma_frequency_eV": 3.38, "rms_fermi_velocity_1e5_m_per_s": 5.65, "resistivity_times_mean_free_path_1e-16_ohm_m2": 25.4, "lowest_plasma_frequency_eV": 2.33, "highest_plasma_frequency_eV": 4.29, "resistivity_times_mean_free_path_along_best_axis_1e-16_ohm_m2": 16.0, "resistivity_times_mean_free_path_along_worst_axis_1e-16_ohm_m2": 51.0}, "ground_state": {"method": "r²SCAN", "program": "dft", "energy_above_hull_meV_per_atom": 7, "magnetic_order": "none"}, "notes_on_the_results": {"notes": ["The plasma frequency is 4.29 eV along b, 3.23 along a and 2.33 normal to the ab plane, with a root mean square of 3.38. On their own k-mesh, these sums have 0.19 states per eV and atom at the Fermi level.", "The resistivity times λ is 16.0 × 10⁻¹⁶ Ω m² along b, 27.8 at 3° from a and 51.0 at 3° from the normal to the ab plane, with a harmonic mean of 25.4."]}, "run_times": {"this_property": ["r²SCAN single point with band energies, 8 runs (26 atoms, 144 k-points): from 34 s (bands at 62 k-points) to 95 s (bands at 601 k-points) on 16 vCPUs (AMD EPYC), summing to 9.1 min.", "BoltzTraP2, band interpolation and Boltzmann transport, 4 runs (26 atoms, 10 bands): from 3 s (62 irreducible k-points) to 7 s (1,202 irreducible k-points) on 4 vCPUs (AMD EPYC), summing to 18 s.", "Together these used 2.5 vCPU-hours."]}}